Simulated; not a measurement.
{"step": "MoCl5* + Si* → MoCl4* + SiCl*", "covered_by": "Si*, 6 in the cell, or 5.4 a nm²", "face": "Mo(321)", "about": "Part of a network of reactions for the thermal atomic layer deposition of Mo on itself. The slab was cut from the crystal at rev-vdW-DF2's lattice (a = 3.149 Å), and is 8.2 Å thick, with its lowest 45% of atoms held. It has narrow (110) terraces, between close-packed steps. In rev-vdW-DF2's tests of this slab with Cl, CO and an adatom, a finer k-mesh than the energies' moved an energy of adsorption by up to 0.02 eV (0.9%), a wider cell (where the site was the same) by 0.010 eV (0.5%), and more held layers by 0.007 eV (0.4%), where the percentages are of those energies' mean size.", "method": "Plane-wave PAW DFT in our DFT code. rev-vdW-DF2 made the structures and vibrations, from starts that learned potentials proposed, and r²SCAN+rVV10, optB88-vdW and RPBE are single points on those structures. optB88-vdW is close kin to rev-vdW-DF2, so their agreement shows little. RPBE has no dispersion, so it binds large fragments too weakly, to the slab and to each other. A star marks what is adsorbed. Energies are electronic, with no zero-point energy unless they say so. PET-MAD ran with D3 dispersion. The slab is Mo66, with its lowest 30 atoms held, in a cell of 1.11 nm² by 27.5 Å, with a dipole correction. Its k-mesh is 2×2 shifted for structures and 3×3 for energies, which are extrapolated from a Gaussian smearing of 0.2 eV. Each energy had a search for lower electronic states. rev-vdW-DF2's also tested for a magnet, and the other methods have spin only where it found one. In a bond or a structure the slab's atoms are marked (s) and the layer's (l), and z is from the slab's highest atom under the layer alone. Atoms count as bonded within 1.22 times the sum of their covalent radii plus 0.1 Å, and hollows of different stacking aren't told apart. Wavenumbers are with the slab held still, so by the reduced mass the stretch of a bond to one of its atoms is too low, by up to about half where that atom is much the lighter. The layer is held still too, so the stretch of a heavy atom's bond to one of its light atoms can be several times too low. The layer serves as the surface. Its atoms stay near their places in the lowest arrangement found in which all touch the slab, and none of the slab's moves by over about 1.8 Å. Each energy is taken against that layer alone. Whatever the equation names is added to the whole layer. Whether such a layer would form, or last at a process's temperature, isn't tested here. Each reactant and product is at its lowest found, in a cell of its own with the whole layer.", "the_layer_alone_in_rev-vdW-DF2": {"copies_by_their_bonds": {"Si to 6 Mo": 6}, "contacts_of_bonding_length_between_copies": {"Si–Si": 6}}, "search": "The learned potential PET-MAD began 18 scans and 40 guesses with the bonds half made, and refined the lowest. DFT tried 2 of its lowest paths, and a lower one may exist. Moves between sites are taken to be faster than the step.", "known_errors": ["Against 15 barriers of small molecules on Ru, Rh, Ir and NiAl, derived from measurements (three are those of functionals that match molecular beams, one of them RPBE), the mean absolute error was 0.41 eV (46% of the mean size) in rev-vdW-DF2, 0.50 (55%) in r²SCAN+rVV10, 0.35 (39%) in optB88-vdW and 0.16 (18%) in RPBE. On average rev-vdW-DF2 put the 7 from the gas 0.56 eV (77%) too low, the 5 splittings on the surface 0.29 eV (31%) too low and the 3 recombinations 0.28 eV (22%) too high. In rev-vdW-DF2, 29 differences between them of over 0.2 eV (0.87 on average) were 58% off, and 86% had the right sign. So rev-vdW-DF2 missed our pass mark (0.2 eV and 25%, with differences under 50% off and 85% right in sign). RPBE met it. Trends between faces are barely tested. No measured case had a halogen, a precursor or a large ligand, or was on Mo or a silicide.", "In all 26 whole reactions that were checked against tabulated enthalpies (of metal halides, carbonyls and RuO₄), all four methods put the way from the gaseous precursor to the film too far uphill, by a mean 1.6 to 1.9 eV a molecule (47% to 57% of the mean size). Their spread doesn't show this error, and how it's shared among the steps is unknown.", "That check is of clean faces. Among spectators only two values were checked, water's binding among O on Ru and CO's barrier to burning among O on Rh (with 0.44 of a layer, against the measured 0.5), and the mean absolute error was 0.18 eV (20% of the mean size) in rev-vdW-DF2, 0.33 (37%) in r²SCAN+rVV10, 0.18 (21%) in optB88-vdW and 0.27 (30%) in RPBE. These are too few for a pass.", "A lower arrangement may exist. A fragment that is no step's reactant has seldom had such a start.", "Of 161 random states and tops on covered faces, a search twice as long from another seed found one lower by over 0.1 eV for 29 (18%), by 1.12 eV at most, and only a higher one for 25. It found one for 1 of the 2 that had none.", "In 14 random cases with no spin in the narrower cells, VASP's r²SCAN+rVV10 gave the saddles' heights over their two ends within 0.008 eV of this program's on average (1.0% of their mean size), and 0.04 eV at worst."], "outcome": "The top is a saddle that was converged on DFT's forces, with a negative curvature along its mode. DFT relaxations from its two sides gave the structures before and after it. Those could stop at 0.05 eV/Å, so either may be a shelf and no true minimum.", "top_above_the_reactants_eV": {"covered": {"rev-vdW-DF2": -0.05, "r²SCAN+rVV10": -0.11, "optB88-vdW": -0.05, "RPBE": -0.03, "range": "0.08 eV, of values near zero (0.06 eV without RPBE)"}}, "rates": {"about": "By transition-state theory, at kT/h over the highest in free energy of the top and the two sides, with no tunnelling, diffusion or count of equivalent paths. Where two fragments meet, a constant is per site, and is to be multiplied by both coverages. The adsorbate's atoms vibrate harmonically on a rigid slab, with imaginary modes and those under 50 cm⁻¹ raised to that, which understates the entropy of what is loosely bound. They leave out the layer's own vibrations and the entropy of its arrangements. The products apart have no energy here, so no rise to them is counted.", "°C": [200, 300, 400], "forward": {"rev-vdW-DF2_zero_point_change_to_the_top_eV": 0.0, "rev-vdW-DF2_prefactor_over_the_top_at_300_°C_per_s": "1.6e+12", "log10_rate_constant_per_s": {"rev-vdW-DF2": [12.7, 12.6, 12.6], "r²SCAN+rVV10": [13.0, 13.1, 13.0], "optB88-vdW": [12.7, 12.6, 12.6], "RPBE": [12.5, 12.4, 12.4], "range": [0.5, 0.7, 0.6], "range_without_RPBE": [0.3, 0.5, 0.4]}}}, "in_rev-vdW-DF2": {"apart": {"MoCl5*": "Mo to 2 Mo and 1 Si; Cl to 2 Mo; Cl to 1 Mo; Cl to 1 Si (×2)", "Si*": "Si to 4 Mo and 1 Si", "MoCl4*": "Mo to 4 Mo and 1 Si; Cl to 1 Si; Cl to 1 Mo; Cl to 2 Mo"}, "along_the_path": {"before": {"eV_against_the_top_on_the_structures_mesh": -0.08, "parting_Mo1–Cl3_Å": 2.38, "forming_Cl3–Si7_Å": 3.3, "bonded": "Mo to 2 Mo and 1 Si; Cl to 1 Si; Cl to 2 Mo; Cl to 1 Mo; Si to 4 Mo and 1 Si"}, "top": {"eV_against_the_top_on_the_structures_mesh": 0.0, "parting_Mo1–Cl3_Å": 2.53, "forming_Cl3–Si7_Å": 2.57, "bonded": "Mo to 2 Mo and 1 Si; Cl to 1 Si; Cl to 2 Mo; Cl to 1 Mo; Si to 4 Mo and 1 Si"}, "after": {"eV_against_the_top_on_the_structures_mesh": -0.53, "parting_Mo1–Cl3_Å": 4.47, "forming_Cl3–Si7_Å": 2.06, "bonded": "Mo to 2 Mo and 1 Si; Cl to 1 Si; Cl to 2 Mo; Cl to 1 Mo; Si to 4 Mo and 1 Si"}}, "at_the_top": {"bonds_to_the_slab_Å": {"Mo1–Si(l)": [2.41], "Mo1–Mo(s)": [2.82, 3.15], "Cl2–Si(l)": [2.23], "Cl4–Mo(s)": [2.44, 2.79], "Cl6–Mo(s)": [2.45], "Si7–Mo(s)": [2.49, 2.49, 2.77, 3.01], "Si7–Si(l)": [2.74]}, "own_bonds_Å": {"Mo1–Cl2": 2.55, "Mo1–Cl3": 2.53, "Mo1–Cl4": 2.56, "Mo1–Cl5": 2.37, "Mo1–Cl6": 2.43, "Cl3–Si7": 2.57}, "bader_charge_e": -1.55, "bader_charges_e": {"Mo1": 1.18, "Cl2": -0.63, "Cl3": -0.52, "Cl4": -0.55, "Cl5": -0.52, "Cl6": -0.53, "Si7": 0.02}, "work_function_eV": {"the_layer_alone": 4.76, "with_it": 5.85}, "moment_of_the_cell_μB": 0.89, "wavenumbers_cm-1": "50i 54 69 85 95 111 120 139 141 151 170 186 205 211 224 244 252 261 287 300 342"}}, "notes": ["The equation's Si* is a further atom on the whole layer, which is often bound more weakly than the layer's own, and its coverage isn't the layer's. Handing the same piece to the layer's own atoms is another step, the plain splitting.", "The clean face's top is no saddle.", "Where a top lies below the reactants or the products, the barrier is only the rise to the higher of those."], "doubts": ["Some of these results are doubtful; see the notes after them."], "notes_on_the_results": {"doubts": ["In rev-vdW-DF2 1 of 5 starts of MoCl5* didn't stay as they were. The lowest of those became MoCl4* + Cl*, 0.29 eV below the given state, which may be short-lived.", "On PET-MAD 35 of 112 starts of MoCl5* broke up, so it may split as it lands. Its state is only the lowest that stayed whole.", "In rev-vdW-DF2 2 of 6 starts of MoCl5* on the clean face didn't stay as they were. The lowest of those became MoCl* + 4 Cl*, 2.03 eV below the given state, which may be short-lived.", "On PET-MAD 99 of 112 starts of MoCl5* on the clean face broke up, so it may split as it lands. Its state is only the lowest that stayed whole.", "On PET-MAD 25 of 112 starts of MoCl4* broke up, so it may split as it lands. Its state is only the lowest that stayed whole.", "In rev-vdW-DF2 1 of 5 starts of MoCl4* on the clean face didn't stay as they were. The lowest of those became MoCl2* + 2 Cl*, 1.58 eV below the given state, which may be short-lived.", "On PET-MAD 82 of 112 starts of MoCl4* on the clean face broke up, so it may split as it lands. Its state is only the lowest that stayed whole."]}, "run_times": ["a search for a fragment's layers with the learned potential PET-MAD (92 atoms): 1,812 s on 16 vCPUs (AMD EPYC).", "anneals by molecular dynamics, and relaxations with a learned potential, and not DFT (72 atoms): 118 s on one shared H100.", "relaxations with a learned potential, and not DFT (72 atoms): 1 s on one shared H100.", "rev-vdW-DF2 relaxation of a slab in our DFT code, 3 runs (72 atoms): 75 to 102 s each on 16 vCPUs (AMD EPYC, Intel Xeon).", "rev-vdW-DF2 single point on a slab in our DFT code, with a search for lower electronic states, 4 runs (72 to 79 atoms): 68 to 724 s each on 16 vCPUs (AMD EPYC, Intel Xeon).", "a search for a fragment's poses with the learned potential PET-MAD (78 atoms): 855 s on 16 vCPUs (AMD EPYC).", "a search for a step's saddles with the learned potential PET-MAD (79 atoms): 1,155 s on 16 vCPUs (Intel Xeon).", "rev-vdW-DF2 search for a saddle and its ends in our DFT code, with the learned potential PET-MAD choosing the steps (79 atoms): 1,139 s on 16 vCPUs (AMD EPYC).", "r²SCAN+rVV10 single point on a slab in our DFT code, with a search for lower electronic states, 2 runs (72 to 79 atoms): 173 to 1,721 s each on 16 vCPUs (AMD EPYC).", "optB88-vdW single point on a slab in our DFT code, with a search for lower electronic states, 2 runs (72 to 79 atoms): 57 to 215 s each on 16 vCPUs (AMD EPYC).", "RPBE single point on a slab in our DFT code, with a search for lower electronic states, 2 runs (72 to 79 atoms): 47 to 345 s each on 16 vCPUs (AMD EPYC, Intel Xeon).", "rev-vdW-DF2 force constants of an adsorbate by finite differences in our DFT code, 2 runs (79 atoms): 819 to 822 s each on 16 vCPUs (Intel Xeon)."]}